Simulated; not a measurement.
{"formula": "CsRbCo2Br8", "space_group": "P-1", "property": "magnetic ground state among collinear orders", "method": {"name": "r²SCAN+U+rVV10 (U = 2.3 eV on Co)", "program": "dft", "known_error": "On oxides and halides with a U in our tests, it told rightly whether a magnet has a net moment or is an antiferromagnet in 158 of 184, missed measured ordered moments by 0.3 μB on average, and gave an order to 10 of 11 that really have none. Its competing phases and elements may have used any of our builds. Put on one zero, their energies agreed within 0.13 meV per atom in nine of ten, but about one magnetic run in fifty ended in another state."}, "notes": ["The moments are spins alone, and a site's is that within a sphere whose radius is about 0.4 of its atom's shortest bond.", "A label such as Br3 counts that element's sites, in the structure's order.", "In our tests on five chlorides and bromides, the gap in r²SCAN with a U was up to 1.5 eV too narrow.", "With a U, an order of the d orbitals can distort a crystal far more than it really does."], "caution": "Some of these results are doubtful; see the notes after them.", "values": {"magnetic_order": "antiferromagnetic", "kind_of_order_is_decided_in_this_method": true, "net_moment_μB_per_formula_unit": 0.0, "site_moments_μB": {"Co": [2.79, -2.79], "Br3": [0.16, -0.16], "Br1": [0.16, -0.16], "Br2": [0.15, -0.15], "Br4": [0.15, -0.15]}, "list_of_orders": [{"order": "the ground state's order (spins opposed in none of the Co–Co pairs at 5.91 Å, none at 5.93 Å, all at 6.05 Å and all at 6.71 Å)", "energy_meV_per_magnetic_atom": -9.8}, {"order": "spins opposed in none of the Co–Co pairs at 5.91 Å, none at 5.93 Å, all at 6.05 Å and none at 6.71 Å", "energy_meV_per_magnetic_atom": -9.7}, {"order": "spins opposed in none of the Co–Co pairs at 5.91 Å, all at 5.93 Å, all at 6.05 Å and all at 6.71 Å", "energy_meV_per_magnetic_atom": -9.6}, {"order": "spins opposed in none of the Co–Co pairs at 5.91 Å, all at 5.93 Å, all at 6.05 Å and none at 6.71 Å", "energy_meV_per_magnetic_atom": -9.0}, {"order": "spins opposed in all of the Co–Co pairs at 5.91 Å, all at 5.93 Å, none at 6.05 Å and all at 6.71 Å", "energy_meV_per_magnetic_atom": -8.9}, {"order": "parallel spins", "energy_meV_per_magnetic_atom": 0}]}, "structure": {"cell": {"a": 6.92, "b": 7.172, "c": 10.463, "alpha": 90.52, "beta": 108.64, "gamma": 118.84}, "sites": [["Cs", "1a", 0, 0, 0], ["Rb", "1g", 0, 0.5, 0.5], ["Co", "2i", 0.472, 0.7434, 0.2228], ["Br", "2i", 0.1377, 0.9682, 0.6893], ["Br", "2i", 0.2704, 0.8563, 0.3126], ["Br", "2i", 0.3238, 0.6612, 0.9849], ["Br", "2i", 0.4516, 0.4347, 0.3031]], "relaxed_in": "r²SCAN+U+rVV10 (U = 2.3 eV on Co)", "starting_structure": "a calculated one from the Alexandria database"}, "ground_state": {"method": "r²SCAN+U+rVV10", "program": "dft", "energy_above_hull_meV_per_atom": 130}, "notes_on_the_results": {"notes": ["By their coarse meshes of k-points, the list's energies can be several meV off.", "The crystal's relaxation began in space group R-3 with 12 atoms in the primitive cell, and didn't keep that symmetry.", "Spins are parallel out to 5.96 Å, and opposed in all of the Co–Co pairs at 6.02 Å and in all at 6.64 Å. The spins form alternating (−1 1 1) layers, 5.6 Å apart.", "This is the lowest state found from 22 collinear starts. The list's distances and energies, per Co, are from rougher runs with fewer k-points, on the structure relaxed from parallel spins. With the two compared states relaxed and with the full k-points, this state lies 10.5 meV per Co below parallel spins. The list leaves out further states, from −8.7 up.", "The electrons with a U may settle in several states, and this is the lowest that a search found in this cell. The orbitals with a U have less symmetry than the starting structure, and the atoms were free to follow. A run that starts from free atoms' orbitals, with high parallel spins, ends instead in a metal. That lies 45 meV per atom above the lowest state that a search of the orbitals finds, with both on a starting guess that a learned potential had relaxed and DFT hadn't."]}}